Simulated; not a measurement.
{"formula": "Sc2Mg3Hf2", "space_group": "Cmmm", "property": "plasma frequency and Fermi velocity", "method": {"name": "r²SCAN", "program": "The DFT code and BoltzTraP2 26.3.1", "known_error": "In our tests on 28 metals, its plasma frequencies missed the measured ones by 13% in the median and were mostly too high, most of all in the magnets Fe and FeSn, at 1.7 and 2.6 times the measured."}, "notes": ["BoltzTraP2 interpolated the bands from 1488 irreducible k-points. The sums over the Fermi surface are at 300 K, without spin–orbit coupling. The plasma frequency is Drude's, unscreened. All electrons are taken to have one mean free path λ, which isn't calculated. Correlations that make electrons heavier are left out."], "values": {"plasma_frequency_eV": 2.72, "rms_fermi_velocity_1e5_m_per_s": 2.69, "resistivity_times_mean_free_path_1e-16_ohm_m2": 20.4, "lowest_plasma_frequency_eV": 1.99, "highest_plasma_frequency_eV": 3.03, "resistivity_times_mean_free_path_along_best_axis_1e-16_ohm_m2": 16.9, "resistivity_times_mean_free_path_along_worst_axis_1e-16_ohm_m2": 32.6}, "structure": {"cell": {"a": 4.93, "b": 21.323, "c": 3.114}, "sites": [["Sc", "4i", 0, 0.1523, 0], ["Mg", "2a", 0, 0, 0], ["Mg", "4j", 0, 0.4256, 0.5], ["Hf", "4j", 0, 0.2796, 0.5]], "relaxed_in": "r²SCAN", "starting_structure": "a calculated one from the Alexandria database"}, "ground_state": {"method": "r²SCAN", "program": "dft", "energy_above_hull_meV_per_atom": 62, "magnetic_order": "none"}, "notes_on_the_results": {"notes": ["The plasma frequency is 3.03 eV along a, 3.01 along c and 1.99 along b, with a root mean square of 2.72. On their own k-mesh, these sums have 0.91 states per eV and atom at the Fermi level.", "The resistivity times λ is 16.9 × 10⁻¹⁶ Ω m² along c, 17.4 along a and 32.6 along b, with a harmonic mean of 20.4."]}, "run_times": {"this_property": ["r²SCAN single point with band energies (7 atoms, 256 k-points, bands at 98 k-points): 16 s on 4 vCPUs (AMD EPYC).", "r²SCAN single point with band energies, 6 runs (7 atoms, 256 k-points): from 11 s to 15 s (both of those: bands at 320 k-points) on 16 vCPUs (AMD EPYC), summing to 76 s.", "BoltzTraP2, band interpolation and Boltzmann transport, 4 runs (7 atoms, 6 bands): from 3 s (98 irreducible k-points) to 13 s (1,488 irreducible k-points) on 4 vCPUs (Intel Xeon), summing to 23 s.", "Together these used 23 vCPU-minutes."]}}